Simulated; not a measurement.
{"formula": "BaTeSe3", "space_group": "Pnma", "property": "band gap under pressure", "method": {"name": "r²SCAN+rVV10, from cells of slightly less and more volume with the shape and atoms relaxed, at 0 K", "program": "dft", "known_error": "In our tests of r²SCAN on nine mostly stiff crystals without moments, the gap's dE/d ln V was on average 1.0 eV from the measured one and its dE/dP 7 meV per GPa, though a soft crystal's error per GPa can be many times that."}, "notes": ["The slopes leave out spin–orbit coupling, which can change them.", "The remaining notes are on the crystal's structure and ground state.", "The gap in r²SCAN+rVV10 is typically 20 to 30% too narrow, by our tests."], "values": {"gap_slope_with_pressure_meV_per_GPa": -61.2, "gap_slope_with_log_volume_eV": 1.74, "least_direct_gap_slope_with_log_volume_eV": 1.03, "hydrostatic_bulk_modulus_GPa": 28.4}, "structure": {"cell": {"a": 7.561, "b": 7.218, "c": 11.449}, "sites": [["Ba", "4c", 0.2459, 0.25, 0.0868], ["Te", "4c", 0.4714, 0.25, 0.7547], ["Se", "4c", 0.1372, 0.25, 0.5533], ["Se", "8d", 0.1304, 0.5168, 0.8441]], "relaxed_in": "r²SCAN+rVV10", "starting_structure": "a calculated one from the Alexandria database"}, "ground_state": {"method": "r²SCAN+rVV10", "program": "dft", "energy_above_hull_meV_per_atom": 0, "band_gap_eV": 1.46, "band_gap_with_spin_orbit_eV": 1.4, "magnetic_order": "none"}, "notes_on_the_results": {"notes": ["With 2% less and more volume (steps of 0.02 in ln V), and the shape and atoms relaxed, the pressure changes by +0.60 and −0.54 GPa, which is a bulk modulus of 28.4 GPa. Each 1% of volume changes a by 0.49%, b by 0.26% and c by 0.24%.", "The r²SCAN+rVV10 gap changes by −34 meV when squeezed and by +35 meV when stretched, so dE/d ln V is 1.74 eV and dE/dP is −61.2 meV per GPa.", "The least direct gap changes by −19 meV when squeezed and by +22 meV when stretched, so its dE/d ln V is 1.03 eV and its dE/dP is −36.3 meV per GPa."]}, "run_times": {"this_property": ["r²SCAN+rVV10 relaxation in a fixed cell, 8 runs (20 atoms, 72 k-points): from 31 s (3 steps) to 76 s (5 steps) on 16 vCPUs, summing to 6.6 min.", "r²SCAN+rVV10 single point with band energies, 3 runs (20 atoms, 18 k-points, bands at 34 k-points): 13 to 19 s each on 16 vCPUs, summing to 45 s.", "Together these used 2.0 vCPU-hours."]}}